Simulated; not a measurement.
{"material": "amorphous Al₀.₈Ta₀.₂O₁.₇ on Si", "family": "amorphous insulators on silicon, germanium and other cubic channels", "design": {"channel": "Si", "host": "Al", "guest": "Ta", "share": 0.2, "nitrogen": 0}, "what": "one cell of amorphous Al₀.₈Ta₀.₂O₁.₇", "formula": "Al35Ta9O75", "method": "Quenched from the melt with the learned potential PET-MAD, which also gave the vibrations, and relaxed with its cell in r²SCAN (our DFT code). The gap with vibrations is from one snapshot, so its difference from the gap at rest is noisy. A gap is at Γ. It passes over one filled level for every 20 anions, and up to as many empty ones that are spread over fewer than ten atoms. The number of empty levels that are passed over is 2 in r²SCAN, 1 in HSE06, and in dielectric-dependent PBE0 1 at rest and 0 in the snapshot. So those four gaps may not all end on the same level. With no empty level passed over in each, and the same filled ones, the gaps would be 4.16, 5.32, 7.03 and 6.81 eV. Our DFT code is version 0.2.0, and VASP is version 6.6.1, in our patched build r10. PET-MAD gives forces in two ways, as the gradient of its energy and by a quicker direct prediction, which needn't agree with it. This cell was quenched with the gradient, and the glasses in the method's own check against measurements with the direct forces. The optical permittivity is from r²SCAN in VASP.", "check_against_measurements": {"summary": "This method failed its check, against internal photoemission from one group on 12 channels and photoemission from seven groups on silicon. Between channels, a change in the insulator's conduction edge over the channel's valence edge was 0.68 eV off (root mean square), where 0.5 was allowed and predicting no change gives 0.70. A change of insulator was 0.69 eV off for electrons, against 0.64, and 0.87 for holes, against 0.92. Without silica, both were about twice as far off as predicting no change. Against internal photoemission, the conduction edges of insulators other than silica lay 0.5 eV too low on silicon, on average, and 0.5 eV too high on germanium. Barriers for holes were 0.7 eV too high on average, and Al₂O₃'s and HfO₂'s on silicon 0.9 to 2.3 eV too high. Nine of the alloy channels weren't compared, SiGe among them. The channel's gap, which the barrier for electrons subtracts, is unchecked, as are the density, the permittivity and the bonds.", "properties": {}}, "caveats": ["By our own rule, a cell is partly crystallised if its cations' strongest Bragg peak is over half a perfect crystal's. Glassy ones have 0.15 to 0.4 of it, and some lie between.", "The hybrid's gaps of these glasses can miss those of real films by about 2 eV either way. Silica's is 9.9 eV against a measured 8.9 (Afanas'ev and Stesmans, 2000)."], "quench_ps": 13.8, "partly_crystallised": false, "density_g_cm3": 4.12, "optical_permittivity_zz": 2.913, "gap_ev": {"r2scan": 4.556, "hse06": 5.404, "dielectric_dependent_pbe0": 7.093, "dielectric_dependent_pbe0_with_vibrations": 6.814}, "cations": {"Al": {"anions_around": 4.4, "median_bond_angstrom": 1.805}, "Ta": {"anions_around": 5.556, "median_bond_angstrom": 1.938}}, "largest_force_left_ev_angstrom": 0.028, "structure_from_learned_potential": {"lattice_angstrom": [[11.542, 0.0, 0.0], [0.0, 11.542, 0.0], [0.0, 0.0, 11.542]], "sites_fractional": [["O", 0.9886, 0.9423, 0.0084], ["Al", 0.0158, 0.5003, 0.1882], ["O", 0.222, 0.355, 0.7461], ["O", 0.1551, 0.7564, 0.0565], ["Al", 0.9525, 0.2836, 0.1986], ["O", 0.0072, 0.2284, 0.3446], ["Al", 0.6934, 0.2144, 0.0571], ["O", 0.8173, 0.205, 0.1895], ["O", 0.143, 0.8909, 0.8252], ["Al", 0.479, 0.5269, 0.5936], ["O", 0.8656, 0.3386, 0.804], ["O", 0.9896, 0.1638, 0.7867], ["O", 0.5834, 0.422, 0.5744], ["O", 0.2962, 0.9248, 0.298], ["O", 0.6052, 0.6729, 0.147], ["O", 0.2094, 0.7032, 0.4167], ["O", 0.1971, 0.1446, 0.2398], ["O", 0.1033, 0.3006, 0.9241], ["Al", 0.3282, 0.3867, 0.4645], ["Al", 0.0857, 0.8075, 0.683], ["O", 0.3641, 0.0592, 0.4918], ["O", 0.5514, 0.6611, 0.6283], ["O", 0.1723, 0.6832, 0.7236], ["O", 0.7172, 0.7668, 0.5139], ["O", 0.0939, 0.3647, 0.1665], ["Al", 0.8005, 0.7132, 0.8892], ["Ta", 0.5211, 0.9947, 0.7117], ["O", 0.967, 0.7372, 0.8893], ["Al", 0.2027, 0.65, 0.1491], ["Al", 0.8433, 0.4704, 0.3739], ["O", 0.6564, 0.3382, 0.971], ["Al", 0.0748, 0.0888, 0.3234], ["O", 0.7753, 0.7949, 0.2862], ["Al", 0.1393, 0.4378, 0.9901], ["Al", 0.4701, 0.2996, 0.2491], ["O", 0.3833, 0.9192, 0.7263], ["O", 0.3386, 0.3448, 0.1777], ["Al", 0.4417, 0.1907, 0.5162], ["O", 0.4307, 0.2954, 0.3947], ["Ta", 0.0758, 0.6151, 0.4514], ["O", 0.4772, 0.5226, 0.0038], ["O", 0.1094, 0.5156, 0.8532], ["O", 0.3556, 0.2992, 0.5875], ["Al", 0.538, 0.6649, 0.0046], ["O", 0.9428, 0.8762, 0.6907], ["Ta", 0.699, 0.824, 0.1538], ["O", 0.4335, 0.3177, 0.8492], ["Al", 0.2385, 0.974, 0.7412], ["O", 0.3761, 0.5311, 0.7094], ["Al", 0.6746, 0.31, 0.5399], ["Al", 0.313, 0.0476, 0.2128], ["O", 0.4375, 0.1293, 0.246], ["O", 0.2411, 0.1313, 0.7517], ["O", 0.4704, 0.1443, 0.6818], ["O", 0.5215, 0.0118, 0.8746], ["Al", 0.5758, 0.0747, 0.2154], ["Al", 0.5849, 0.5833, 0.2776], ["O", 0.0278, 0.7168, 0.5609], ["O", 0.1978, 0.3457, 0.3926], ["O", 0.9772, 0.4467, 0.454], ["O", 0.5524, 0.9193, 0.1776], ["O", 0.0441, 0.2698, 0.61], ["Al", 0.0583, 0.3205, 0.4646], ["Ta", 0.4796, 0.9593, 0.0206], ["O", 0.596, 0.1783, 0.5047], ["O", 0.6337, 0.6882, 0.8908], ["O", 0.752, 0.3388, 0.4039], ["Ta", 0.944, 0.2433, 0.9353], ["O", 0.3395, 0.6276, 0.2277], ["O", 0.7845, 0.2396, 0.6086], ["Al", 0.6426, 0.6281, 0.7504], ["Al", 0.1265, 0.2362, 0.7531], ["Al", 0.77, 0.4236, 0.8938], ["O", 0.5673, 0.9359, 0.5466], ["O", 0.7594, 0.9766, 0.1364], ["O", 0.782, 0.7796, 0.0261], ["O", 0.7716, 0.7142, 0.7327], ["O", 0.6123, 0.2536, 0.2059], ["O", 0.382, 0.5308, 0.4693], ["Al", 0.5472, 0.7729, 0.509], ["Al", 0.7822, 0.696, 0.3976], ["O", 0.6405, 0.4815, 0.8084], ["Al", 0.6656, 0.0415, 0.4802], ["Ta", 0.2155, 0.5291, 0.7147], ["O", 0.9761, 0.009, 0.2452], ["O", 0.8735, 0.3634, 0.014], ["O", 0.2476, 0.5196, 0.0621], ["Ta", 0.7941, 0.8678, 0.6393], ["O", 0.5252, 0.6844, 0.3766], ["O", 0.1891, 0.9026, 0.6126], ["O", 0.8144, 0.1386, 0.9778], ["O", 0.9137, 0.6276, 0.388], ["O", 0.0252, 0.5356, 0.0451], ["O", 0.5075, 0.4613, 0.2321], ["O", 0.5869, 0.0982, 0.0623], ["O", 0.8394, 0.5613, 0.8983], ["Al", 0.5336, 0.4104, 0.902], ["Al", 0.989, 0.5905, 0.9107], ["Al", 0.7248, 0.2263, 0.3069], ["Al", 0.209, 0.2975, 0.2428], ["O", 0.1004, 0.5978, 0.2611], ["O", 0.7164, 0.5628, 0.3528], ["O", 0.6855, 0.9386, 0.7386], ["O", 0.161, 0.5086, 0.5605], ["O", 0.1333, 0.0145, 0.4353], ["O", 0.3914, 0.7996, 0.4853], ["O", 0.6772, 0.0777, 0.3317], ["Al", 0.0778, 0.8316, 0.9514], ["Al", 0.9066, 0.2496, 0.6834], ["O", 0.8948, 0.4263, 0.2371], ["O", 0.3361, 0.01, 0.0647], ["Al", 0.3834, 0.4957, 0.1371], ["Ta", 0.2741, 0.9314, 0.4614], ["Al", 0.3543, 0.2576, 0.7385], ["Al", 0.3611, 0.671, 0.3858], ["O", 0.7967, 0.9904, 0.5304], ["Ta", 0.9077, 0.0366, 0.1037], ["O", 0.0033, 0.1794, 0.0871], ["O", 0.4655, 0.8002, 0.999]]}, "structure_after_r2scan": {"lattice_angstrom": [[11.532, 0.007, -0.062], [0.007, 11.215, 0.113], [-0.062, 0.113, 11.759]], "sites_fractional": [["O", 0.9969, 0.9486, 0.9945], ["Al", 0.0126, 0.5155, 0.1907], ["O", 0.208, 0.3397, 0.744], ["O", 0.1627, 0.7696, 0.0578], ["Al", 0.9418, 0.2949, 0.1762], ["O", 0.9951, 0.2257, 0.3308], ["Al", 0.7091, 0.2035, 0.0467], ["O", 0.8075, 0.2097, 0.1778], ["O", 0.1504, 0.8844, 0.8193], ["Al", 0.474, 0.5254, 0.5953], ["O", 0.8791, 0.341, 0.8093], ["O", 0.0028, 0.1667, 0.783], ["O", 0.5791, 0.4207, 0.5709], ["O", 0.291, 0.9188, 0.2971], ["O", 0.6029, 0.6718, 0.1503], ["O", 0.2074, 0.7138, 0.4213], ["O", 0.1908, 0.1422, 0.2376], ["O", 0.1178, 0.3031, 0.953], ["Al", 0.3157, 0.3871, 0.4677], ["Al", 0.0831, 0.807, 0.6795], ["O", 0.3604, 0.056, 0.4919], ["O", 0.5499, 0.6603, 0.6337], ["O", 0.162, 0.6763, 0.7204], ["O", 0.7225, 0.7635, 0.519], ["O", 0.0897, 0.3747, 0.1675], ["Al", 0.8006, 0.7155, 0.895], ["Ta", 0.5286, 0.9935, 0.7172], ["O", 0.9678, 0.7411, 0.8892], ["Al", 0.2077, 0.6626, 0.1544], ["Al", 0.8421, 0.4708, 0.3692], ["O", 0.6642, 0.3342, 0.9715], ["Al", 0.0668, 0.0833, 0.3151], ["O", 0.7654, 0.806, 0.2916], ["Al", 0.1421, 0.4465, 0.0071], ["Al", 0.4628, 0.2996, 0.2598], ["O", 0.3967, 0.9033, 0.7272], ["O", 0.3334, 0.3478, 0.1839], ["Al", 0.4392, 0.1897, 0.5194], ["O", 0.4181, 0.2946, 0.4002], ["Ta", 0.0741, 0.6193, 0.4508], ["O", 0.4802, 0.5176, 0.0077], ["O", 0.113, 0.5131, 0.8623], ["O", 0.3479, 0.2979, 0.5902], ["Al", 0.5414, 0.6634, 0.0072], ["O", 0.9453, 0.8824, 0.6904], ["Ta", 0.6973, 0.8255, 0.1543], ["O", 0.4335, 0.3142, 0.8488], ["Al", 0.2526, 0.9571, 0.7352], ["O", 0.3692, 0.5252, 0.7079], ["Al", 0.6737, 0.3102, 0.5363], ["Al", 0.3076, 0.0447, 0.2107], ["O", 0.4303, 0.1272, 0.247], ["O", 0.2498, 0.1171, 0.7368], ["O", 0.4735, 0.1449, 0.6791], ["O", 0.5206, 0.0195, 0.8751], ["Al", 0.5723, 0.0842, 0.2171], ["Al", 0.5831, 0.5867, 0.2834], ["O", 0.0208, 0.7193, 0.5577], ["O", 0.1884, 0.3434, 0.3906], ["O", 0.9741, 0.4468, 0.4495], ["O", 0.5522, 0.9235, 0.1755], ["O", 0.0352, 0.2535, 0.5914], ["Al", 0.0464, 0.3116, 0.4496], ["Ta", 0.4785, 0.968, 0.0222], ["O", 0.5942, 0.1771, 0.5005], ["O", 0.6345, 0.6886, 0.8933], ["O", 0.7571, 0.3338, 0.404], ["Ta", 0.969, 0.2427, 0.9333], ["O", 0.3416, 0.636, 0.2348], ["O", 0.7784, 0.2494, 0.6218], ["Al", 0.6424, 0.6284, 0.7548], ["Al", 0.1303, 0.2115, 0.7094], ["Al", 0.7754, 0.4192, 0.895], ["O", 0.5713, 0.9324, 0.5516], ["O", 0.759, 0.979, 0.1233], ["O", 0.7854, 0.7706, 0.0348], ["O", 0.7715, 0.7163, 0.7387], ["O", 0.6026, 0.2523, 0.2239], ["O", 0.3764, 0.5327, 0.4726], ["Al", 0.5475, 0.7725, 0.5139], ["Al", 0.7831, 0.7014, 0.3992], ["O", 0.6417, 0.4775, 0.8104], ["Al", 0.6636, 0.0384, 0.4767], ["Ta", 0.2091, 0.5202, 0.7168], ["O", 0.9766, 0.9916, 0.2379], ["O", 0.8889, 0.3588, 0.0172], ["O", 0.2519, 0.5327, 0.0691], ["Ta", 0.7961, 0.8696, 0.6406], ["O", 0.5268, 0.6874, 0.3821], ["O", 0.1922, 0.8967, 0.6099], ["O", 0.8274, 0.1357, 0.9693], ["O", 0.9162, 0.636, 0.3794], ["O", 0.0274, 0.5515, 0.0499], ["O", 0.5042, 0.4636, 0.2404], ["O", 0.5861, 0.1074, 0.0638], ["O", 0.8412, 0.5601, 0.9015], ["Al", 0.5361, 0.4053, 0.9053], ["Al", 0.9905, 0.5903, 0.9116], ["Al", 0.727, 0.2244, 0.3038], ["Al", 0.2022, 0.2989, 0.2432], ["O", 0.1055, 0.6059, 0.2634], ["O", 0.7166, 0.5651, 0.3554], ["O", 0.6928, 0.9452, 0.7418], ["O", 0.158, 0.5064, 0.5615], ["O", 0.1264, 0.0139, 0.4319], ["O", 0.3921, 0.7995, 0.4883], ["O", 0.6798, 0.0704, 0.3301], ["Al", 0.0846, 0.8329, 0.946], ["Al", 0.9063, 0.2521, 0.6867], ["O", 0.8893, 0.4372, 0.2315], ["O", 0.3332, 0.0136, 0.0644], ["Al", 0.3845, 0.4997, 0.1436], ["Ta", 0.2682, 0.9272, 0.4575], ["Al", 0.3542, 0.2541, 0.7392], ["Al", 0.361, 0.6752, 0.3886], ["O", 0.7971, 0.996, 0.5321], ["Ta", 0.9132, 0.029, 0.0963], ["O", 0.0052, 0.1751, 0.0919], ["O", 0.4716, 0.8042, 0.0012]]}, "run_times": ["r²SCAN and HSE06 on the channel's crystal in our DFT code (8 atoms): 26 s on 16 vCPUs (Intel Xeon).", "melt and quench of the insulator on the channel with PET-MAD, 10 runs (239 atoms): 694 to 1,886 s each on 16 vCPUs (AMD EPYC, Intel Xeon).", "r²SCAN relaxation of the stack in our DFT code, 10 runs (239 atoms): 108 to 415 s each on 16 vCPUs (AMD EPYC, Intel Xeon).", "melt, quench and vibrations of the glass with PET-MAD, on its energy's gradient, 6 runs (119 atoms): 4,141 to 4,448 s each on 4 vCPUs (AMD EPYC).", "r²SCAN relaxation of the glass in our DFT code, 6 runs (119 atoms): 109 to 292 s each on 16 vCPUs (AMD EPYC).", "levels of the glass in our DFT code, once with HSE06 and twice with dielectric-dependent PBE0, 6 runs (119 atoms): 168 to 453 s each on 16 vCPUs (AMD EPYC, Intel Xeon)."]}